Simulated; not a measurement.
{"formula": "HfAl3", "space_group": "I4/mmm", "property": "relaxed structure and ground state", "method": {"name": "r²SCAN-L", "program": "VASP 6.6.1", "in_general": "The crystal is relaxed with density functional theory in VASP, a plane-wave PAW code, using r²SCAN-L, a meta-GGA functional that takes the density's Laplacian in place of the orbitals' kinetic energy, with spin. DFT starts from a learned potential's guess (PET-MAD or PET-OMat) where that lies near the starting structure, and from the starting structure too where the guess goes far. A few collinear magnetic orders are tried wherever a moment survives, and the relaxation keeps the starting symmetry unless such an order lowers it. All this is at 0 K, for perfectly ordered crystals, without zero-point energy, spin–orbit coupling, a Hubbard U or long-range dispersion forces. VASP gives the energies, forces and stresses, and our own optimiser moves the atoms and the cell, with the stress corrected for the finite cutoff. With moments it converges badly in VASP at these settings. In our tests on 16 small magnets a tenth of its runs failed, and only four crystals had a result after four or more hours on 16 CPUs. Four elements that it doesn't take here converged in it to energies that seem too low by over 0.1 eV per atom, and a compound could do the same.", "caveats": ["In our tests this functional took one or more elements, which it isn't run on, to energies that seem too low by over 0.1 eV per atom. A compound could do the same."]}, "values": {"volume_Å3_per_atom": 16.79, "density_g_per_cm3": 6.41, "formation_energy_eV_per_atom": -0.411, "band_gap_eV": 0.0, "magnetic_order": "none"}, "structure": {"cell": {"a": 3.971, "c": 17.04}, "sites": [["Hf", "4e", 0, 0, 0.1196], ["Al", "4c", 0, 0.5, 0], ["Al", "4d", 0, 0.5, 0.25], ["Al", "4e", 0, 0, 0.3752]], "relaxed_in": "r²SCAN-L", "starting_structure": "a calculated one from the Materials Project", "before_relaxation": {"space_group": "I4/mmm", "cell": {"a": 3.97, "c": 17.086}, "sites": [["Hf", "4e", 0, 0, 0.1194], ["Al", "4c", 0, 0.5, 0], ["Al", "4d", 0, 0.5, 0.25], ["Al", "4e", 0, 0, 0.3751]]}}, "notes_on_the_results": {"notes": ["Relaxed HfAl₃: space group I4/mmm, 8 atoms in the primitive cell, 16.79 Å³ per atom, 6.41 g/cm³", "Neighbours: Hf has 12 Al (4 at 2.81, 4 at 2.85 and 4 at 2.98 Å) [cuboctahedron]. Al1 has 8 Al (4 at 2.81 and 4 at 2.91 Å) and 4 Hf at 2.85 Å [cuboctahedron]. Al2 has 8 Al (4 at 2.81 and 4 at 2.91 Å) and 4 Hf at 2.98 Å [cuboctahedron]. Al3 has 4 Hf at 2.81 Å and 8 Al at 2.91 Å [cuboctahedron]. The shortest Hf–Hf distance is 3.97 Å.", "Formation energy: −0.411 eV per atom, from hcp Hf (space group P6_3/mmc) and fcc Al (space group Fm-3m).", "Magnetism: no moments survive from a start with parallel spins.", "Band gap (r²SCAN-L): none, so it is a metal. The density of states at the Fermi level, averaged over about 0.1 eV, is 0.26 per eV per atom."]}, "run_times": {"this_calculation": ["The learned potential PET-MAD, first guess at the structure, which DFT may not use (8 atoms): 7 s on 4 vCPUs (AMD EPYC).", "VASP, r²SCAN-L single point, 2 runs (8 atoms): 2.2 min (400 k-points) and 2.4 min (75 k-points, spin-polarised, light settings) on 4 vCPUs.", "The learned potential PET-OMat, finite-difference Hessian to precondition DFT's relaxation, 2 runs (8 atoms): 9 to 11 s each on 4 vCPUs.", "VASP, r²SCAN-L relaxation, 2 runs (8 atoms, 3 steps): 2.7 min (400 k-points) and 3.0 min (144 k-points) on 16 vCPUs (AMD EPYC).", "VASP, r²SCAN-L single point with band energies (8 atoms, 400 k-points, bands at 87 k-points): 1.7 min on 16 vCPUs (AMD EPYC).", "Together these used 2.3 vCPU-hours."]}}